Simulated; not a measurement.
{"formula": "CuSnSbSe3", "space_group": "P2_1/m", "property": "electric field gradients and quadrupole couplings", "method": {"name": "r²SCAN+rVV10", "program": "dft", "known_error": "In our tests on 74 crystals, 83 quadrupole couplings of various elements lay typically 10% from the measured ones, and within 25% four times in five, though small ones can be far off."}, "notes": ["The gradients are for atoms at rest. Vzz is the tensor's principal value of largest size. A coupling is the size of eQVzz/h, for the isotope's tabulated quadrupole moment Q (Stone, IAEA, INDC(NDS)-0833, 2021). A site's number counts its element's sites in the structure's order.", "Spin–orbit coupling is left out, which can move the gradients at and beside Sn and Sb. In our tests it moved some heavy elements' by next to nothing, and Bi's in Bi₂Se₃ by over half.", "The remaining notes are on the crystal's structure and ground state.", "r²SCAN+rVV10 puts Cu's and Ag's filled d levels too high, so such a compound's gap is typically 0.6 to 1.1 eV too narrow, and can close."], "structure": {"cell": {"a": 8.389, "b": 4.002, "c": 8.897, "beta": 100.42}, "sites": [["Cu", "2e", 0.0664, 0.25, 0.0781], ["Sn", "2e", 0.1856, 0.25, 0.7679], ["Sb", "2e", 0.6731, 0.25, 0.6396], ["Se", "2e", 0.0996, 0.25, 0.362], ["Se", "2e", 0.5833, 0.25, 0.3305], ["Se", "2e", 0.7689, 0.25, 0.986]], "relaxed_in": "r²SCAN+rVV10", "starting_structure": "a calculated one from the Alexandria database"}, "values": {"sites": {"Cu": {"Vzz_1e21_V_per_m2": -1.16, "asymmetry": 0.05, "Vzz_axis": "at 33° to its shortest bond (to Se)", "isotope": "63Cu", "quadrupole_coupling_size_MHz": 6.18, "highest_NQR_line_MHz": 3.09}, "Sn": {"Vzz_1e21_V_per_m2": 4.09, "asymmetry": 0.02}, "Sb": {"Vzz_1e21_V_per_m2": -2.38, "asymmetry": 0.78, "isotope": "121Sb", "quadrupole_coupling_size_MHz": 31.2, "highest_NQR_line_MHz": 8.56}, "Se1": {"Vzz_1e21_V_per_m2": -16.3, "asymmetry": 0.18}, "Se2": {"Vzz_1e21_V_per_m2": 6.56, "asymmetry": 0.5}, "Se3": {"Vzz_1e21_V_per_m2": -2.98, "asymmetry": 0.36}}}, "ground_state": {"method": "r²SCAN+rVV10", "program": "dft", "energy_above_hull_meV_per_atom": 76, "magnetic_order": "none"}, "notes_on_the_results": {"notes": ["By Löwdin's projections, Cu's d orbitals hold 9.80 electrons, and dxy + dx²−y² − (dxz + dyz)/2 − dz² is 0.00, with z along the axis of Vzz. These counts move charge from anions to cations, so they compare only between sites with like neighbours, and to about 0.03 electron. A positive imbalance makes Vzz more positive, but uneven p orbitals, which aren't counted, often outweigh it."]}, "run_times": {"this_property": ["r²SCAN+rVV10 single point with electric field gradients (12 atoms, 150 k-points): 15 s on 16 vCPUs (AMD EPYC).", "r²SCAN+rVV10 single point (12 atoms, 150 k-points): 18 s on 16 vCPUs (AMD EPYC).", "Together these used 8.8 vCPU-minutes."]}}